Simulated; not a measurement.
{"formula": "Ni15PdGe4", "space_group": "P4/mmm", "property": "plasma frequency and Fermi velocity", "method": {"name": "r²SCAN", "program": "The DFT code and BoltzTraP2 26.3.1", "known_error": "In our tests on 28 metals, its plasma frequencies missed the measured ones by 13% in the median and were mostly too high, most of all in the magnets Fe and FeSn, at 1.7 and 2.6 times the measured."}, "notes": ["BoltzTraP2 interpolated the bands from 1512 irreducible k-points. The sums over the Fermi surface are at 300 K, without spin–orbit coupling. The plasma frequency is Drude's, unscreened. All electrons are taken to have one mean free path λ, which isn't calculated. Correlations that make electrons heavier are left out.", "These are the figures of the magnetic order that is given, and can change much with that order.", "The remaining notes are on the crystal's structure and ground state.", "r²SCAN can give a metal moments that are too large, or that the real one lacks, and can choose the wrong order."], "caution": "The crystal's structure or ground state is in some doubt; see the notes after the results.", "structure": {"cell": {"a": 3.556, "c": 17.69}, "sites": [["Ni", "1a", 0, 0, 0], ["Ni", "2e", 0, 0.5, 0.5], ["Ni", "2g", 0, 0, 0.203], ["Ni", "2g", 0, 0, 0.4008], ["Ni", "4i", 0, 0.5, 0.104], ["Ni", "4i", 0, 0.5, 0.3012], ["Pd", "1c", 0.5, 0.5, 0], ["Ge", "2h", 0.5, 0.5, 0.2013], ["Ge", "2h", 0.5, 0.5, 0.4008]], "relaxed_in": "r²SCAN", "starting_structure": "a calculated one from the Alexandria database"}, "values": {"plasma_frequency_eV": 2.2, "rms_fermi_velocity_1e5_m_per_s": 1.66, "resistivity_times_mean_free_path_1e-16_ohm_m2": 21.4, "lowest_plasma_frequency_eV": 1.47, "highest_plasma_frequency_eV": 2.49, "resistivity_times_mean_free_path_along_best_axis_1e-16_ohm_m2": 16.4, "resistivity_times_mean_free_path_along_worst_axis_1e-16_ohm_m2": 54.9, "spin_polarisation_of_current_percent": 28}, "ground_state": {"method": "r²SCAN", "program": "dft", "energy_above_hull_meV_per_atom": 47, "magnetic_order": "ferromagnetic", "kind_of_order_is_decided_in_this_method": false}, "notes_on_the_results": {"notes": ["The plasma frequency is 2.49 eV in the ab plane and 1.47 along c, with a root mean square of 2.20.", "The resistivity times λ is 16.4 × 10⁻¹⁶ Ω m² in the ab plane and 54.9 along c, with a harmonic mean of 21.4.", "The mean plasma frequency is 1.76 eV for the majority spin and 1.32 eV for the minority spin, which add in squares. In these sums the two spins have 0.12 and 0.62 states per eV and atom, with root-mean-square velocities of 3.25 and 1.10 × 10⁵ m/s. With one relaxation time, the current's spin polarisation is 28%, in favour of the majority spin.", "The remaining notes are on the crystal's structure and ground state.", "The magnetic order is undecided, since the lowest states are too close to rank with confidence."]}, "run_times": {"this_property": ["r²SCAN single point with band energies, 22 runs (20 atoms, 968 k-points, spin-polarised): from 71 s (bands at 108 k-points) to 7.6 min (bands at 160 k-points) on 16 vCPUs, summing to 69 min.", "BoltzTraP2, band interpolation and Boltzmann transport, 5 runs (20 atoms): from 6 s (33 bands, 45 irreducible k-points) to 24 s (34 bands, 1,512 irreducible k-points) on 4 vCPUs (AMD EPYC), summing to 61 s.", "Together these used 18 vCPU-hours."]}}